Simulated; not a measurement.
{"material": "amorphous Ti₅₀Ta₃₀Zr₂₀ oxide", "nominal_atomic_percent": {"O": 68.25, "Ta": 9.52, "Ti": 15.87, "Zr": 6.35}, "how_its_cells_were_made": "The learned potential PET-MAD-S 1.6 cooled 6 melts of about 101 atoms (starting temperature 3600 to 4300 K) at 79 to 94 K/ps, with its pressure corrected to DFT's, to 45% of their starting temperature, and then to 300 K in a few ps. VASP, in r²SCAN+rVV10 without spin, then relaxed each glass's atoms and volume at 0 K. Springs kept the hot anions from pairing. So fast a quench leaves more disorder than a real glass has, and the composition may really crystallise or unmix.", "cell": "Number 1 of 6. One cell's values scatter about the glass's.", "atoms_in_the_cell": {"O": 69, "Ta": 10, "Ti": 16, "Zr": 6}, "structure": {"method": "A learned potential's quench, last relaxed in r²SCAN+rVV10 by our DFT code.", "cubic_cell_side_angstrom": 10.826, "positions_angstrom": {"O": [[9.26, 4.37, 3.3], [0.27, 7.87, 9.25], [3.57, 1.21, 4.27], [7.08, 9.01, 4.57], [7.8, 1.18, 1.54], [8.09, 0.3, 5.47], [2.55, 10.36, 2.43], [6.74, 10.63, 10.01], [8.82, 7.29, 8.04], [3.43, 7.5, 2.26], [0.79, 0.29, 4.81], [9.84, 5.08, 9.25], [1.53, 0.35, 10.1], [9.79, 9.96, 9.41], [1.6, 5.16, 8.31], [5.08, 5.19, 9.02], [5.62, 0.3, 6.08], [9.18, 1.21, 3.55], [5.39, 8.32, 0.16], [0.24, 9.45, 1.08], [10.77, 1.36, 1.64], [4.98, 1.91, 1.88], [5.84, 5.55, 1.18], [8.26, 8.42, 0.17], [1.87, 6.14, 4.51], [5.83, 2.27, 10.39], [8.19, 6.42, 1.98], [0.91, 8.01, 6.8], [6.56, 1.52, 3.89], [5.5, 8.91, 7.54], [3.62, 7.33, 6.15], [0.18, 2.86, 9.16], [3.15, 8.49, 8.93], [8.26, 2.96, 5.18], [2.18, 5.96, 10.6], [4.87, 6.08, 4.1], [7.94, 9.66, 7.61], [6.32, 3.93, 3.21], [10.17, 7.11, 3.27], [10.0, 0.35, 7.36], [5.31, 2.99, 5.53], [7.84, 4.99, 6.85], [1.49, 1.42, 7.6], [10.29, 3.91, 0.83], [2.87, 10.07, 6.35], [8.77, 9.4, 2.74], [7.39, 1.63, 7.75], [6.34, 7.74, 2.51], [2.92, 3.11, 8.88], [2.32, 3.79, 5.95], [6.16, 10.32, 2.31], [10.56, 3.07, 6.44], [9.61, 8.47, 5.48], [7.64, 6.17, 4.46], [7.77, 3.7, 0.82], [1.67, 8.58, 4.3], [2.24, 2.12, 1.07], [3.41, 3.87, 3.34], [4.11, 3.93, 0.13], [0.84, 2.78, 3.73], [7.18, 6.09, 10.03], [7.67, 3.83, 9.22], [4.16, 9.16, 4.09], [10.33, 5.7, 5.6], [4.29, 10.68, 0.42], [4.18, 0.59, 8.83], [10.44, 6.67, 0.49], [0.95, 4.9, 2.49], [9.2, 1.52, 9.87]], "Ta": [[6.18, 4.26, 10.58], [2.52, 10.46, 4.55], [3.43, 7.32, 4.14], [6.73, 1.85, 5.94], [1.28, 0.2, 1.16], [8.12, 0.29, 8.86], [4.75, 2.56, 3.64], [1.3, 3.32, 7.45], [3.32, 4.88, 9.51], [0.25, 7.39, 4.96]], "Ti": [[6.58, 9.62, 6.27], [8.2, 5.67, 8.49], [8.2, 7.85, 3.45], [0.25, 1.01, 8.86], [6.22, 0.77, 0.9], [6.29, 5.78, 3.07], [0.83, 3.04, 1.88], [2.74, 8.45, 7.18], [10.05, 5.61, 2.06], [0.58, 6.15, 9.73], [6.88, 7.3, 0.63], [8.73, 4.88, 5.29], [7.74, 10.7, 3.51], [10.03, 8.52, 10.78], [1.88, 4.25, 4.21], [9.25, 3.41, 10.14]], "Zr": [[3.77, 1.79, 10.34], [4.77, 9.61, 9.32], [8.04, 2.82, 2.81], [9.94, 8.82, 7.56], [10.01, 1.37, 5.41], [4.5, 9.18, 1.94]]}}, "density": {"method": "The volume that VASP's r²SCAN+rVV10 gave after the learned potential's quench.", "known_error": "It was 4% from the measured density (root mean square) in 45 oxide glasses and dense films.", "g_per_cm3": 5.53}, "thermal_conductivity": {"method": "Calculated by the harmonic theory of Allen and Feldman, in r²SCAN+rVV10 without spin, by our plane-wave PAW DFT code. That relaxed the cell's atoms again at its volume, to 0.003 eV/Å, and found its force constants by perturbation theory, at 500 eV and Γ. They were interpolated to 4×4×4 wavevectors, with the long-ranged forces of the Born charges. A mode's diffusivity sums its couplings to the others by the heat flux, and we gave that sum's delta function a Gaussian's standard deviation of 1.2 meV, which is four spacings of the lower half of the modes. The modes have Bose–Einstein statistics, and the structure is frozen at every temperature. Anharmonicity, the long free paths of sound waves, any electrons' heat and a film's interfaces are left out.", "known_error": "It usually reads low, and it failed its check on films. For about 55 bulk oxide glasses at room temperature, it gave a median 0.8 of the measured value, and 0.65 to 1.1 for eight in ten. About a quarter of those were measured as diffusivities, which we multiplied by our own heat capacities. For 19 oxide and nitride films the median was 0.8 too, but that range was 0.5 to 1.6, and it predicted the changes between one laboratory's films no better than assuming none. In–Zn and In–Ga–Zn oxides read 0.45 to 0.75, and no oxide of Hf or Zr could be checked. Other temperatures are nearly unchecked, and the cold values can be much lower still, as Si₃N₄'s was at 100 K.", "at_300_k_w_per_m_k": 0.833, "along_x_y_and_z_at_300_k_w_per_m_k": [0.825, 0.869, 0.804], "by_temperature_w_per_m_k": {"100 K": 0.383, "150 K": 0.549, "200 K": 0.674, "250 K": 0.766, "300 K": 0.833, "400 K": 0.919, "500 K": 0.968, "600 K": 0.998}}, "dielectric_response": {"method": "Perturbation theory in r²SCAN+rVV10 by our DFT code, on a shifted 2×2×2 mesh, with the ions' part from the harmonic modes at Γ. One soft mode can dominate that part in a cell.", "known_error": "These weren't themselves checked against measurements. In 356 oxide cells both constants were a median 2% above those of a method in VASP, whose static constant erred by about 25% against measured oxides. That one was 1.6 to 1.8 times too high for five of nine films with much La or Zr, and only 0.4 to 0.6 of the four highest measured constants, those of Nb₂O₅, SrTa₂O₆, LaLuO₃ and a bismuth borate.", "electronic_dielectric_constant": 4.81, "static_dielectric_constant": 22.9, "mean_born_charges_e": {"O": -2.51, "Ta": 6.16, "Ti": 4.99, "Zr": 5.33}}, "run_times": ["r²SCAN+rVV10 relaxation, perturbation theory with a field and Allen–Feldman sums in our DFT code (101 atoms): 632 s on 16 vCPUs (AMD EPYC)."]}